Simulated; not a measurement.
{"film": "amorphous In–Zn oxide (In:Zn = 1:5)", "defect": "one added H", "method": "Plane-wave PAW DFT in VASP 6.6.1, with the potentials In_d, Ga_d_GW, Zn, O and H, at 450 eV, in a periodic amorphous cell of about 72 metal atoms, made self-consistent at the one k-point (¼, ¼, ¼). Each run begins with a rough one in PBEsol, which in a charged cell gives a BRMIX warning, as it starts from neutral atoms. Every run is a single point at a structure that r²SCAN relaxed in our DFT code, in a cell that a learned potential had quenched. A defect's structure is a minimum from a search about one site. It needn't be the lowest there, nor its charge the stable one. The cell has one defect for about 100 O, and a uniform background cancels any charge. Its O are matched to the perfect film's by the least movement, which also names any vacant site, and a distance from the defect is from the nearest of that site and its H. r²SCAN and LAK are meta-GGAs, and HSE06 is a screened hybrid. A shift is a core electron's binding energy, as XPS sees it, less its element's mean in the perfect cell. An initial-state shift has no hole, and is that of the depth of r²SCAN's 1s level, for the metals too. A shift with the hole comes from the cost in total energy of taking an electron from one atom's O 1s, In 3d, Ga 2p or Zn 2p shell and out of the cell, while the valence electrons relax, without spin, and the atoms and the other core electrons are held. That cost less the 1s level's depth is set against its mean over eight O, or two atoms of that metal, drawn at random from the perfect cell, and the difference is added to the initial-state shift. A defect's cell is aligned with the perfect one on the levels of the half of the atoms that lie furthest from the defect. The atoms described are any hydroxyl's O, the nearest metal to any H on metal and, where electrons are trapped, the nearby metal or pair of metals whose spheres gain most s electrons in r²SCAN. Beside an H, those must also match the metals that hold the electrons in our DFT code. If that leaves no O or no metal, the most changed one is added, which is that within 4 Å whose 1s level the defect moves most, up or down. In, Ga and Zn count as bonded to O within 2.65, 2.35 and 2.5 Å, and to H within 2.45, 2.2 and 2.25, and H to O within 1.3.", "film's_making": "The film is modelled by 6 cubic, periodic and stoichiometric cells of 150 atoms, with no surface and no hydrogen of their own. A learned potential cooled each from a melt, at 30 K/ps from 1,900 to 700 K, at no pressure. Most compositions were cooled more slowly, but those like this one then tend to crystallise. 2 more of this film's cells were dropped for beginning to crystallise. r²SCAN relaxed the cells to zero pressure, though a cube keeps a shear stress of about 1 GPa, and aged them: it put a vacancy (neutral, and +2) or a proton at each O, or a hydride beside each metal atom, relaxed, undid that and relaxed again, and kept any form that was over 0.04 eV lower with no O–O or metal–metal bond. A wider search can still find lower ones. A sputtered or ALD film isn't made so, and its structure may differ.", "known_errors": "An initial-state shift can have the wrong sign beside a defect: in our first 450 or so defects, r²SCAN's hole added 0.4 to 1.0 eV at a hydroxyl, and took 0.3 to 1.0 eV from a metal with trapped electrons, 0.2 ± 0.1 from a hydride's metal and 0.1 ± 0.2 from an O beside a vacancy. Beside a charged defect that was alone, with no free carriers, the shifts would be roughly 0.2 eV higher for each positive charge and lower for each negative one, which can be 100% of them, and that isn't added. The few drawn atoms leave the zero of the shifts with a hole unsure by about 0.04 eV, or 8% of a shift of 0.5 eV. In five defects' cells, a cutoff of 600 eV or four k-points moved r²SCAN's shifts by at most 0.01 eV, or 2% of their mean size. Between gases, such shifts were within about 5% of those of PySCF with all electrons, though each metal had only two or three gases. No larger cell was tried, and no second code has repeated a film.", "lab_check": "Against hydroxyls' measured O 1s shifts in eight crystalline hydroxides and oxyhydroxides, r²SCAN's were 14% (0.16 eV) off on average, mostly too small, which passes our bar of 25%. LAK's and HSE06's were 12% off. In amorphous InGaZnO₄, ZnGa₂O₄ and ZnAl₂O₄, seven separations of O 1s from a metal's line, less the same in that metal's own oxide, were 92% (0.23 eV) off in r²SCAN, which misses that bar, though the sources themselves scatter by 0.1 to 0.3 eV. The shifts of metal–metal bonds in GaSe and InSe had the right sign and were 33% too small, but are too few for a test. No shift at a vacancy or a hydride was checked.", "series": "XPS shifts: added H atoms in amorphous In–Zn oxide (In:Zn = 1:5)", "cell": {"name": "cell 3, site 88", "atoms_with_no_defect": "In12 Zn60 O78", "side_Å": 12.24, "film's_density_g/cm³": 5.92}, "charge": "−1", "hydrogen_is": "a hydroxyl", "atoms_within_4_Å_of_the_defect_or_described_below,_by_their_numbers_in_this_cell,_xyz_in_Å": "H 150: 0.00 0.00 0.00; O 88: -0.65 0.13 -0.75; O 136: 1.06 0.30 1.16; Zn 63: 0.46 1.17 -2.03; Zn 16: -0.46 0.68 2.35; Zn 55: -1.73 -1.32 -1.67; Zn 26: -2.74 0.03 0.27; Zn 14: 1.92 -1.42 1.54; O 140: 0.66 2.76 -0.65; In 11: 2.39 1.69 0.25; Zn 33: -1.03 2.79 0.26; Zn 38: 1.43 -1.91 -1.97; O 126: -2.27 -2.12 0.09; O 76: 2.54 -1.86 -0.29; O 123: -2.31 0.09 2.27; O 100: 2.50 1.19 -1.78; O 91: -2.74 2.01 -0.33; O 127: -0.39 -2.31 -2.52; O 141: -0.65 2.64 2.18; Zn 59: -1.07 -3.55 0.61; O 113: -3.29 -0.20 -1.97; O 79: 0.98 -2.46 2.88; Zn 13: 0.31 0.74 -4.36", "about_this_form": ["A wider search in r²SCAN has since found a lower form at this site and charge.", "In r²SCAN this form's highest filled level lies over the conduction edge or within 0.3 eV of it, so in a larger cell the band may take its electrons.", "Its H is bonded as at charge +1, and metals nearby trap the two further electrons. Except in Ga-rich films with no In, such forms nearly always lie over their site's form at +1 in HSE06, even with the Fermi level at the conduction edge."], "atoms": [{"line": "O 1s of atom 88", "is": "a hydroxyl's O", "neighbours_(and_how_many_O_each_metal_has)": "Zn at 1.98 Å (3 O), Zn at 2.02 Å (4 O), Zn at 2.34 Å (6 O); H at 1.002 Å", "from_the_defect_Å": 1.0, "in_the_perfect_film": "Zn at 1.88 Å (4 O), Zn at 1.98 Å (4 O), Zn at 2.12 Å (4 O), In at 2.30 Å (6 O)", "moved_from_there_Å": 1.85, "initial-state_shift_in_r²SCAN_eV": -0.07, "of_which_the_change_from_the_perfect_film_eV": -0.2, "shift_with_the_hole_eV": {"r²SCAN": 0.38, "LAK": 0.47, "HSE06": 0.36}}, {"line": "Zn 2p of atom 13", "is": "a metal with a share of the trapped electrons", "neighbours": "O at 1.95 and 2.00 Å; nearest metal Zn at 2.37 Å", "from_the_defect_Å": 4.43, "in_the_perfect_film": "O at 1.98, 2.02, 2.02 and 2.19 Å; nearest metal Zn at 3.00 Å", "moved_from_there_Å": 0.68, "s_electrons_gained_in_r²SCAN": 0.18, "initial-state_shift_in_r²SCAN_eV": 0.93, "of_which_the_change_from_the_perfect_film_eV": 0.42, "shift_with_the_hole_eV": {"r²SCAN": 0.23, "LAK": 0.21, "HSE06": 0.19}}, {"line": "Zn 2p of atom 63", "is": "a metal with a share of the trapped electrons", "neighbours": "O at 1.98, 2.05 and 2.12 Å; nearest metal Zn at 2.37 Å", "from_the_defect_Å": 2.39, "in_the_perfect_film": "O at 1.88, 2.02, 2.07 and 2.11 Å; nearest metal In at 2.70 Å", "moved_from_there_Å": 0.78, "s_electrons_gained_in_r²SCAN": 0.08, "initial-state_shift_in_r²SCAN_eV": 0.7, "of_which_the_change_from_the_perfect_film_eV": 0.19, "shift_with_the_hole_eV": {"r²SCAN": -0.02, "LAK": -0.05, "HSE06": -0.1}}], "other_atoms_within_4_Å": {"columns": "the atom (and its neighbours), its distance from the defect in Å, its initial-state shift in r²SCAN, and the change in that from the perfect film, in eV", "rows": ["O 136 (InZn2, was InZn3) 1.60 -0.48 -0.57", "Zn 16 (4 O) 2.49 -0.12 -0.14", "Zn 55 (4 O) 2.74 -0.19 -0.37", "Zn 26 (6 O, was 5 O) 2.76 -0.23 -0.13", "Zn 14 (4 O) 2.84 -0.31 -0.19", "O 140 (InZn3) 2.91 -0.10 -0.07", "In 11 (5 O) 2.94 0.11 -0.27", "Zn 33 (4 O) 2.99 -0.35 -0.10", "Zn 38 (4 O) 3.10 0.14 -0.01", "O 126 (Zn4) 3.11 -0.26 -0.23", "O 76 (InZn3) 3.16 0.04 0.02", "O 123 (Zn4) 3.24 -0.04 0.08", "O 100 (InZn3) 3.29 -0.05 -0.07", "O 91 (InZn3) 3.41 -0.17 -0.15", "O 127 (Zn4) 3.44 0.06 0.02", "O 141 (Zn4) 3.48 0.02 -0.01", "Zn 59 (4 O) 3.76 0.04 -0.01", "O 113 (InZn3) 3.84 -0.22 0.03", "O 79 (In2Zn) 3.92 -0.30 -0.02"]}, "initial-state_shifts_in_r²SCAN_of_the_cell's_77_O_other_than_a_hydroxyl's": {"mean_change_from_the_perfect_film_of_the_11_within_4_Å_eV": -0.09, "greatest_eV": {"here": 0.62, "at_the_same_sites_in_the_perfect_film": 0.75}, "number_over_+0.8_eV": {"here": 0, "at_the_same_sites_in_the_perfect_film": 0}}, "rough_addition_to_the_shifts_beside_the_defect_if_it_were_alone,_with_no_background_or_free_carriers,_as_a_point_charge_in_the_film's_calculated_static_permittivity_eV": -0.23, "mean_seconds_for_one_hole_on_16_vCPUs,_with_the_last_two_starting_from_r²SCAN's_orbitals": {"the start in PBEsol": 133, "r²SCAN": 205, "LAK": 288, "HSE06": 1424}, "run_times": ["r²SCAN ground state, with core levels and field gradients, in VASP, 2 runs (150 to 151 atoms): 383 to 518 s each on 16 vCPUs (AMD EPYC).", "single points with a core hole in r²SCAN, then LAK, then HSE06, in VASP, 3 runs (151 atoms): 1,748 to 2,310 s each on 16 vCPUs (AMD EPYC, Intel Xeon).", "LAK ground state, with core levels and field gradients, in VASP (151 atoms): 620 s on 16 vCPUs (AMD EPYC).", "HSE06 ground state, with core levels and field gradients, in VASP (151 atoms): 1,657 s on 16 vCPUs (AMD EPYC)."]}